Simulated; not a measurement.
{"formula": "PbGa2I6", "space_group": "R3", "property": "spin–orbit splittings at the band edges", "method": {"name": "r²SCAN with spin–orbit coupling", "program": "dft", "known_error": "In our tests on 11 semiconductors with no atom heavier than tellurium, r²SCAN's split-off energies were typically 5% under the measured ones (in Carrier and Wei, arXiv:cond-mat/0403409), while its gaps are usually too narrow, and its spin splittings have had only one test against measurement (Sakano et al., arXiv:1205.3005)."}, "notes": ["The bands, and so the gap, were made self-consistent with spin–orbit coupling, with no atom moved.", "Coordinates of k are in the reciprocal axes of the conventional cell.", "The remaining notes are on the crystal's structure and ground state.", "Without spin–orbit coupling, the gap in r²SCAN+rVV10 of a halide of Tl or Pb is typically about 10% too narrow.", "With spin–orbit coupling a gap in r²SCAN+rVV10 is usually too narrow, so it needn't be nearer the real one than the gap without."], "structure": {"cell": {"a": 7.385, "c": 23.118}, "sites": [["Pb", "3a", 0, 0, 0], ["Ga", "3a", 0, 0, 0.2811], ["Ga", "3a", 0, 0, 0.3844], ["I", "9b", 0.0009, 0.338, 0.0911], ["I", "9b", 0.0017, 0.6656, 0.9082]], "relaxed_in": "r²SCAN+rVV10", "starting_structure": "a calculated one from the Alexandria database"}, "values": {"r²SCAN_gap_without_the_coupling_eV": 2.45, "r²SCAN_gap_with_the_coupling_eV": 1.99, "valence_top_at": "zone-boundary point k = (0, 0, 1.5)", "conduction_bottom_at": "near k = (0.33, 0.35, 0.1)", "valence_spin_splitting_meV": 0, "valence_spin_splitting_coefficient_α_eV_Å": 0.06, "conduction_spin_splitting_meV": 260}, "ground_state": {"method": "r²SCAN+rVV10", "program": "dft", "energy_above_hull_meV_per_atom": 0, "magnetic_order": "none"}, "notes_on_the_results": {"notes": ["Without the coupling, neither edge is a threefold level that lies clear of the other bands, so no split-off energy is given.", "Spins at the valence edge: the band's two branches lie within 1 meV of each other. Near the zone-boundary point k = (0, 0, 1.5) they part by 2αk, with a linear coefficient α of 0.06 eV Å across [0 0 1] and under 0.05 along it. The spins mix Rashba's pattern with a radial one. Their component along any one axis makes up at most 45% of their squared length, with each direction of k weighted by its splitting squared. Rashba's pattern makes up 70% of the spins' squared length, with the same weights.", "Spins at the conduction edge: the band's two branches lie 256 meV apart. The edge is a valley away from the k-points at which time reversal makes them meet, so it has no linear coefficient. Of such points the band comes nearest to the edge at Γ, 60 meV higher, near which its branches part by 2αk, with α of 0.26 eV Å across [0 0 1] and next to nothing along it."]}, "run_times": {"this_property": ["r²SCAN single point, 2 runs (9 atoms): 18 s (25 k-points) and 31 s (100 k-points) on 4 vCPUs (Intel Xeon).", "r²SCAN single point with band energies, 3 runs (9 atoms, 25 k-points): from 34 s (bands at 30 k-points) to 47 s (bands at 51 k-points) on 4 vCPUs (Intel Xeon), summing to 2.1 min.", "r²SCAN+SOC single point with band energies (9 atoms, 25 k-points, with a search for the band edges over many further k-points): 25 s on 16 vCPUs (AMD EPYC).", "Together these used 18 vCPU-minutes."]}}